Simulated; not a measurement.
{"reaction": "[Hf(C₂O₄)(OH)₂(H₂O)₃] + C₂H₂O₄ ⇌ [Hf(C₂O₄)₂(H₂O)₄] + H₂O", "what": "Exchange of hydroxide, oxide or water for C₂H₂O₄, to give Hf(IV) with 2 × oxalate, at a net charge of 0", "ligand": {"name": "oxalate", "as_a_neutral_molecule": "C₂H₂O₄", "SMILES_without_its_movable_protons,_and_with_its_donors_numbered": "[O-:1]C(=[O:2])C([O-:3])=[O:4]"}, "about": "An equilibrium in water at 25 °C and infinite dilution, of the sort that decides what wet etches, cleans and polishes dissolve and keep in solution. A complex here has one central atom, and is given in its lowest form found, with whatever number of bound waters that has. Ions and ligands are crossed to fill series, so many of these species would really precipitate, polymerise or react further, or form too slowly to be seen, and none of that is considered.", "series": ["Exchange of hydroxide, oxide or water for C₂H₂O₄, to give M(IV) with 2 × oxalate, at a net charge of 0", "Exchange of hydroxide, oxide or water for L, with a charge of 0, to give Hf(IV) with 2 × L, at a net charge of 0", "Exchange of hydroxide, oxide or water for C₂H₂O₄, to give Hf(IV) with n × oxalate, at a net charge of 0", "Exchange of hydroxide, oxide or water for C₂H₂O₄, to give Hf(IV) with 2 × oxalate, at a net charge of q"], "method": {"solvent": "There are two models of the water, both inside a continuum. The fuller one gives each solute 12 explicit outer waters, beyond any that are bound to its centre. The other has no outer waters. The continuum has no hydrogen bonds, and hydrates small or highly charged ions too weakly, so without outer waters a reaction that neutralises charge is often too favourable by many powers of ten.", "structures": "The learned potential OrbMol-v2, with a cheap continuum and corrections from DFT, searched the number of bound waters, the donors, the protons' places, the shape and the conformation. The lowest forms were then relaxed in B3LYP-D4 by PySCF, in C-PCM water with SMD's radii, with def2-SVP on H to F, def2-TZVP on heavier atoms (less the main groups' f functions), and diffuse functions on N, chalcogens and halogens. They were ranked by their free energy in ωB97M-V, the main method, less 8 kJ/mol for each bound water, which is our estimate of its gain from outer waters. The lowest was given outer waters, as were any close second and any likely form with one or two more bound waters, which may last only among outer ones. The lowest of those was then taken, by that method and the potential's vibrations, or by DFT's own where those were in doubt. It's used in every method. The model with no outer waters uses the form from which that cluster was begun, which needn't be its own lowest. Except under its clusters, a species is described below as it is with no outer waters.", "outer_waters": "The learned potential searched about 250 arrangements of the outer waters on that form, and B3LYP-D4 relaxed the whole of the likeliest cluster in which the solute keeps its protons and ligands. Its vibrations are from one-sided differences of DFT's forces, less the potential's estimate of their anharmonic error. A solute X has the chemical potential of X(H₂O)₁₂, less that of (H₂O)₁₂ at a twelfth of the liquid's concentration. One minimum so stands for the liquid's many arrangements. Bound waters may come off as it relaxes, which leaves more than 12 outer ones, and those further ones are subtracted at water's own chemical potential. The solute's conformation isn't searched again among the waters, so it may keep an inner hydrogen bond that they would really open. A free ligand, or an ion with only water's ligands, usually has the mean of two or three independent searches. Any CCSD(T) value with outer waters is ωB97M-V's, plus what CCSD(T) changes in the reaction without them, in which each proton is for this counted as H₃O⁺ less H₂O. There is none if a species has another form among the waters.", "free_energies": "All methods share the terms for nuclear motion: a rigid rotor with B3LYP-D4's unscaled harmonic vibrations, from differences of its forces, with Grimme's free-rotor entropy for modes under about 100 cm⁻¹. Small imaginary wavenumbers, which waters' nearly free turns often give, count as real. The terms include the spin's multiplicity and the symmetry number, which for a complex and its clusters is that of its donors on the nearest ideal polyhedron, halved if it's chiral and its ligand isn't. A linear complex has the whole molecule's, if that is larger. Other forms, conformers and orbital degeneracy aren't counted. Solutes are at 1 mol/L, and water is the pure liquid.", "stand_ins": "So it searched again, with a closed-shell element standing in for the centre, for the outer waters of [Hf(C₂O₄)(OH)₂(H₂O)₃], and for the outer waters of [Hf(C₂O₄)₂(H₂O)₄]. DFT relaxed both results with the real element, and the second was taken if it was clearly lower or a new form.", "energies": "Final energies are single points by PySCF, in the def2-TZVPD basis with density fitting, in SMD's continuum of water at 25 °C, with SMD18's radii for Br and I and at least 2 Å for each metal. Elements past Kr have def2's scalar-relativistic core potentials, and there is no other relativity, no spin–orbit coupling and no counterpoise correction. The second continuum is C-PCM, with 1.2 times the van der Waals radii (1.32 Å for H, and at least 2.4 Å for metals) and no surface tensions. The values in a vacuum are on the same structures. There most ions with two or more negative charges don't bind their last electrons, which only the basis holds in.", "water": "With outer waters, a water molecule's chemical potential is the step from (H₂O)₁₂ to (H₂O)₁₃, by the means of about 16 searches of each. Without them, it's that of one molecule in the continuum, at 55.34 mol/L.", "properties": "Charges, spins and Wiberg's bond orders are of ωB97M-V's orbitals in SMD, in intrinsic atomic orbitals that are built on the free atoms' Hartree–Fock orbitals. The frontier levels are that calculation's too, where the lowest empty one is often a diffuse state, and the dipole is about the centre of mass.", "tests": "Of 464 species that were searched again with twice the starts, 13 came out over 14 kJ/mol lower with outer waters, which is 2.5 powers of ten in a constant, and 13 as much higher. The largest fall was 25 kJ/mol. Of 925 searches of outer waters on ions that had several, 1 ended over 25 kJ/mol above their middle one, or the lower of two. Such a stray is left out, but wouldn't be noticed in a complex with a ligand, which nearly always has only one. In 189 reactions with no outer waters, ωB97M-V/def2-QZVPPD was 2.9 kJ/mol from the main method on average (4.2% of their free energies' mean size). In 189 reactions with no outer waters, ωB97M-V by Psi4 was 0.9 kJ/mol from the main method on average (1.3% of their free energies' mean size).", "runs": "The runs below include those on rival forms, whose warnings needn't apply to the forms that are used."}, "results": [{"model": "with 12 outer waters", "equation": "[Hf(C₂O₄)(OH)₂(H₂O)₃] + C₂H₂O₄ ⇌ [Hf(C₂O₄)₂(H₂O)₄] + H₂O", "known_error": "We found too few measured constants of this sort to check it. As a rough guide, this is the check of our binding constants. Against 553 binding constants that were measured, or follow from measured constants, ωB97M-V's values with 12 outer waters were 2.5 powers of ten off on average (50% of their mean size), with a mean error of +1.8.", "scatter": "Independent searches of one solute's outer waters scatter by about 6 kJ/mol, which here is a standard deviation of about 1.5 in the value.", "log₁₀ K of exchange": {"ωB97M-V": 12.7, "PBE0-D3(BJ)": 11.0, "r²SCAN-D4": 10.8}, "agreement": "The 3 methods agree in sign, and span 1.9, or 15% of ωB97M-V's value. They share the structures and the model of the water, whose errors aren't in that spread."}, {"model": "with no outer waters", "equation": "[Hf(C₂O₄)(OH)₂(H₂O)₃] + C₂H₂O₄ ⇌ [Hf(C₂O₄)₂(H₂O)₄] + H₂O", "known_error": "We found too few measured constants of this sort to check it. As a rough guide, this is the check of our binding constants. Against 553 binding constants that were measured, or follow from measured constants, ωB97M-V's values with no outer waters were 9.3 powers of ten off on average (185% of their mean size), with a mean error of +9.3.", "log₁₀ K of exchange": {"ωB97M-V": 11.2, "PBE0-D3(BJ)": 10.2, "r²SCAN-D4": 10.5, "LC-ωPBE-D3(BJ)": 11.1}, "agreement": "The 4 methods agree in sign, and span 1.0, or 9% of ωB97M-V's value. They share the structures and the model of the water, whose errors aren't in that spread.", "in_another_continuum": {"ωB97M-V in C-PCM": 7.5}}], "free_energy's_parts_kJ_per_mol": {"ωB97M-V energy in a vacuum": 61.1, "ωB97M-V SMD solvation": -159.6, "B3LYP-D4 nuclear motion, with spin and symmetry": 34.6, "total with no outer waters": -64.0, "ωB97M-V change to the model with outer waters": -8.5, "total with 12 outer waters": -72.5}, "species": [{"species": "[Hf(C₂O₄)(OH)₂(H₂O)₃]", "spin": "singlet", "coordination_number": 7, "shape": "pentagonal bipyramidal", "opposite_each_other": ["H₂O and OH"], "bonds_to_the_centre": [{"donor": "carboxyl O of C₂O₄", "B3LYP-D4_lengths_Å": [2.186, 2.202], "ωB97M-V_bond_orders": [0.47, 0.44]}, {"donor": "OH", "B3LYP-D4_lengths_Å": [1.991, 2.032], "ωB97M-V_bond_orders": [0.89, 0.8]}, {"donor": "H₂O", "B3LYP-D4_lengths_Å": [2.291, 2.299, 2.329], "ωB97M-V_bond_orders": [0.32, 0.34, 0.32]}], "ωB97M-V_charges_e": {"Hf": 1.74, "C₂O₄": -1.39, "H₂O, on average": 0.2, "OH, on average": -0.47}, "most_positive_proton": {"on": "O", "ωB97M-V_charge_e": 0.445, "B3LYP-D4_bond_length_Å": 0.972}, "ωB97M-V_levels_eV": {"highest filled": -9.993, "lowest empty": 0.581}, "ωB97M-V_dipole_D": 24.09, "ωB97M-V_SMD_solvation_energy_kJ_per_mol": -294.0, "B3LYP-D4_zero_point_energy_kJ_per_mol": 326.5, "symmetry_number": 0.5, "searched": {"relaxations by the learned potential": 660, "constitutions ranked by DFT": 75, "forms that DFT began to relax": 11}, "other_forms": [{"form": "[Hf(C₂O₄)(OH)₂(H₂O)₂]", "spin": "singlet", "shape": "octahedral", "donors": {"carboxyl O of C₂O₄": 2, "OH": 2, "H₂O": 2}, "free_energy_above_it_with_no_outer_waters_kJ_per_mol": {"ωB97M-V": -0.4, "PBE0-D3(BJ)": -6.5, "r²SCAN-D4": 1.0, "LC-ωPBE-D3(BJ)": -6.0}}, {"form": "[Hf(C₂O₄)(OH)₂(H₂O)₄]", "spin": "singlet", "shape": "dodecahedral", "donors": {"carboxyl O of C₂O₄": 2, "H₂O": 4, "OH": 2}, "free_energy_above_it_with_no_outer_waters_kJ_per_mol": {"ωB97M-V": 28.7, "PBE0-D3(BJ)": 36.1, "r²SCAN-D4": 27.7, "LC-ωPBE-D3(BJ)": 35.6}}], "forms_compared_with_outer_waters": {"about": "Each is from its own search, and as DFT left it. Their free energies are by ωB97M-V and the learned potential's vibrations, and are unsure by about 10 kJ/mol. ", "forms": [{"form": "[Hf(C₂O₄)(OH)₂(H₂O)₃]", "spin": "singlet", "shape": "pentagonal bipyramidal", "donors": {"carboxyl O of C₂O₄": 2, "H₂O": 3, "OH": 2}, "free_energy_kJ_per_mol": 0}, {"form": "[Hf(C₂O₄)(OH)₂(H₂O)₄]", "spin": "singlet", "shape": "dodecahedral", "donors": {"carboxyl O of C₂O₄": 2, "H₂O": 4, "OH": 2}, "free_energy_kJ_per_mol": 15}]}, "its_clusters_with_outer_waters": [{"hydrogen_bonds_given_to_the_outer_waters": 7, "hydrogen_bonds_taken_from_them": 5, "ωB97M-V_charge_on_them_e": 0.22, "B3LYP-D4_bonds_to_the_centre_Å": {"carboxyl O of C₂O₄": [2.196, 2.21], "OH": [2.017, 2.087], "H₂O": [2.206, 2.247, 2.324]}, "ωB97M-V_chemical_potential_less_that_with_no_outer_waters_kJ_per_mol": -35.0}]}, {"species": "C₂H₂O₄", "spin": "singlet", "the_ligands'_movable_protons_are_on": {"carboxyl O": 2}, "most_positive_proton": {"on": "O", "ωB97M-V_charge_e": 0.444, "B3LYP-D4_bond_length_Å": 0.978}, "ωB97M-V_most_negative_donor's_charge_e": -0.55, "ωB97M-V_levels_eV": {"highest filled": -10.83, "lowest empty": 0.26}, "ωB97M-V_dipole_D": 4.28, "ωB97M-V_SMD_solvation_energy_kJ_per_mol": -45.9, "B3LYP-D4_zero_point_energy_kJ_per_mol": 126.8, "symmetry_number": 1, "searched": {"relaxations by the learned potential": 176, "constitutions ranked by DFT": 1, "forms that DFT began to relax": 4}, "its_clusters_with_outer_waters": [{"hydrogen_bonds_given_to_the_outer_waters": 2, "hydrogen_bonds_taken_from_them": 3, "ωB97M-V_charge_on_them_e": 0.19, "ωB97M-V_chemical_potential_less_that_with_no_outer_waters_kJ_per_mol": -1.9}, {"hydrogen_bonds_given_to_the_outer_waters": 2, "hydrogen_bonds_taken_from_them": 2, "ωB97M-V_charge_on_them_e": 0.16, "ωB97M-V_chemical_potential_less_that_with_no_outer_waters_kJ_per_mol": -6.9}, {"hydrogen_bonds_given_to_the_outer_waters": 2, "hydrogen_bonds_taken_from_them": 4, "ωB97M-V_charge_on_them_e": 0.23, "ωB97M-V_chemical_potential_less_that_with_no_outer_waters_kJ_per_mol": -8.8}]}, {"species": "[Hf(C₂O₄)₂(H₂O)₄]", "spin": "singlet", "coordination_number": 8, "shape": "square antiprismatic", "bonds_to_the_centre": [{"donor": "carboxyl O of C₂O₄", "B3LYP-D4_lengths_Å": [2.14, 2.15, 2.167, 2.173], "ωB97M-V_bond_orders": [0.53, 0.52, 0.49, 0.48]}, {"donor": "H₂O", "B3LYP-D4_lengths_Å": [2.279, 2.287, 2.288, 2.295], "ωB97M-V_bond_orders": [0.36, 0.36, 0.35, 0.35]}], "ωB97M-V_charges_e": {"Hf": 1.79, "C₂O₄, on average": -1.33, "H₂O, on average": 0.22}, "most_positive_proton": {"on": "O", "ωB97M-V_charge_e": 0.446, "B3LYP-D4_bond_length_Å": 0.972}, "ωB97M-V_levels_eV": {"highest filled": -10.092, "lowest empty": 0.465}, "ωB97M-V_dipole_D": 35.28, "ωB97M-V_SMD_solvation_energy_kJ_per_mol": -468.7, "B3LYP-D4_zero_point_energy_kJ_per_mol": 401.2, "symmetry_number": 1.0, "searched": {"relaxations by the learned potential": 308, "constitutions ranked by DFT": 32, "forms that DFT began to relax": 9}, "other_forms": [{"form": "[Hf(C₂O₄)₂(H₂O)₃]", "spin": "singlet", "shape": "capped trigonal prismatic", "donors": {"carboxyl O of C₂O₄": 4, "H₂O": 3}, "free_energy_above_it_with_no_outer_waters_kJ_per_mol": {"ωB97M-V": 8.0, "PBE0-D3(BJ)": 0.2, "r²SCAN-D4": 7.5, "LC-ωPBE-D3(BJ)": 2.1}}], "B3LYP-D4_harmonic_wavenumbers_cm⁻¹": "23 40 46 59 69 93 112 119 126 148 175 181 183 189 198 206 238 240 244 248 261 273 280 299 305 319 334 344 348 365 398 438 459 488 490 536 553 589 593 609 641 656 696 784 787 856 858 908 918 1287 1290 1393 1413 1567 1577 1581 1593 1704 1707 1719 1736 3732 3735 3736 3739 3808 3811 3816 3817", "B3LYP-D4_atoms_Å": "Hf 0.000 0.000 0.000; O -1.354 -1.693 -0.144; C -2.037 -2.083 0.877; O -2.846 -3.004 0.899; C -1.733 -1.242 2.153; O -0.847 -0.324 1.938; O -2.293 -1.462 3.218; O -1.831 1.016 -0.488; C -2.035 2.249 -0.162; O -3.053 2.893 -0.385; C -0.814 2.877 0.573; O 0.157 2.040 0.716; O -0.825 4.042 0.952; O -0.336 -0.293 -2.245; O 1.722 -0.090 1.515; O 1.298 -1.829 -0.447; O 1.721 0.960 -1.144; H -1.158 -0.755 -2.480; H 0.370 -0.715 -2.764; H 1.499 0.234 2.403; H 2.574 0.316 1.281; H 2.262 -1.741 -0.529; H 1.009 -2.436 -1.149; H 2.366 0.420 -1.630; H 2.217 1.675 -0.711", "its_clusters_with_outer_waters": [{"hydrogen_bonds_given_to_the_outer_waters": 8, "hydrogen_bonds_taken_from_them": 5, "ωB97M-V_charge_on_them_e": 0.42, "B3LYP-D4_bonds_to_the_centre_Å": {"carboxyl O of C₂O₄": [2.171, 2.171, 2.206, 2.21], "H₂O": [2.213, 2.218, 2.261, 2.287]}, "ωB97M-V_chemical_potential_less_that_with_no_outer_waters_kJ_per_mol": -58.4}], "the_first_cluster's_B3LYP-D4_atoms_Å": "Hf 0.000 0.000 0.000; O -1.233 -1.781 0.140; C -1.980 -2.031 1.150; O -2.722 -3.008 1.265; C -1.857 -0.950 2.260; O -1.083 0.008 1.922; O -2.453 -1.050 3.336; O -1.914 0.939 -0.583; C -2.237 2.098 -0.119; O -3.335 2.637 -0.217; C -1.044 2.804 0.589; O 0.013 2.085 0.602; O -1.145 3.936 1.065; O -0.350 -0.514 -2.124; O 1.512 -0.014 1.622; O 1.392 -1.779 -0.358; O 1.678 1.053 -1.089; H -1.139 -1.069 -2.392; H 0.355 -0.639 -2.805; H 1.353 0.572 2.414; H 2.479 0.073 1.392; H 2.220 -1.578 -0.848; H 0.980 -2.551 -0.842; H 2.405 0.474 -1.440; H 2.117 1.784 -0.573; O -1.323 1.049 4.862; H -1.759 0.300 4.394; H -1.304 0.791 5.796; O 3.011 2.902 0.355; H 2.483 3.340 1.076; H 3.476 3.613 -0.110; O 4.086 0.453 1.061; H 4.331 0.010 0.234; H 3.883 1.381 0.799; O 1.504 3.998 2.375; H 1.368 3.193 2.924; H 0.635 4.127 1.943; O 3.327 -0.818 -2.059; H 2.886 -0.835 -2.942; H 4.281 -0.756 -2.212; O -2.448 -1.963 -2.832; H -2.423 -2.228 -3.764; H -2.455 -2.807 -2.321; O -1.822 1.876 -3.449; H -1.823 1.350 -2.627; H -2.181 1.276 -4.120; O -2.316 -4.217 -1.226; H -2.810 -5.039 -1.367; H -2.540 -3.907 -0.316; O 1.552 -0.537 -4.073; H 1.378 -0.932 -4.941; H 1.394 0.438 -4.164; O 0.965 2.099 -3.683; H 1.204 1.902 -2.755; H -0.020 2.071 -3.676; O 0.418 -3.913 -1.656; H -0.546 -4.065 -1.511; H 0.505 -3.766 -2.610; O 1.123 1.574 3.755; H 0.244 1.385 4.179; H 1.782 1.418 4.448"}], "run_times": ["a search by a learned potential (OrbMol-v2, with a cheap continuum), with single points by B3LYP-D4 in C-PCM water in PySCF (23 atoms): 298 s on 16 vCPUs (Intel Xeon).", "relaxation of the likeliest forms by B3LYP-D4 in C-PCM water, in PySCF, 3 runs (20 to 23 atoms): 183 to 998 s each on 8 vCPUs (AMD EPYC, Intel Xeon).", "a search by a learned potential (OrbMol-v2, with a cheap continuum), with single points and forces by B3LYP-D4 in C-PCM water in PySCF, 3 runs (26 to 31 atoms): 530 to 1,280 s each on 16 vCPUs (AMD EPYC, Intel Xeon).", "a search by a learned potential (OrbMol-v2, with a cheap continuum), with single points by B3LYP-D4 in C-PCM water in PySCF, 2 runs (3 to 8 atoms): 18 to 63 s each on 8 vCPUs (AMD EPYC).", "relaxation of the likeliest forms by B3LYP-D4 in C-PCM water, in PySCF, 2 runs (3 to 8 atoms): 17 to 76 s each on 4 vCPUs (AMD EPYC).", "vibrations by B3LYP-D4 in C-PCM water, in PySCF, 2 runs (3 to 8 atoms): 5 to 92 s each on 4 vCPUs (AMD EPYC).", "def2-TZVPD single points in PySCF, in four functionals in SMD water, and in ωB97M-V also in C-PCM and a vacuum, 11 runs (3 to 23 atoms): 11 to 934 s each on 4 vCPUs (AMD EPYC).", "vibrations by B3LYP-D4 in C-PCM water, in PySCF, 5 runs (17 to 25 atoms): 294 to 1,627 s each on 16 vCPUs (AMD EPYC, Intel Xeon).", "a search for forms with more bound waters by a learned potential (OrbMol-v2, with a cheap continuum), with single points by B3LYP-D4 in C-PCM water in PySCF (23 atoms): 101 s on 8 vCPUs (AMD EPYC).", "a search of outer waters by a learned potential (OrbMol-v2, with a cheap continuum), 6 runs (44 to 61 atoms): 652 to 1,714 s each on 32 vCPUs (AMD EPYC, Intel Xeon).", "relaxation with outer waters by B3LYP-D4 in C-PCM water, in PySCF, 5 runs (44 to 56 atoms): 292 to 1,184 s each on 16 vCPUs (AMD EPYC, Intel Xeon).", "a search of outer waters by a learned potential (OrbMol-v2, with a cheap continuum), with a closed-shell stand-in for the centre, 3 runs (56 to 61 atoms): 900 to 2,332 s each on 32 vCPUs (AMD EPYC, Intel Xeon).", "def2-TZVPD single points in PySCF, in three functionals in SMD water, 3 runs (56 to 61 atoms): 921 to 1,332 s each on 32 vCPUs (AMD EPYC, Intel Xeon).", "relaxation with outer waters by B3LYP-D4 in C-PCM water, in PySCF, 4 runs (59 to 61 atoms): 670 to 2,884 s each on 32 vCPUs (AMD EPYC).", "vibrations with outer waters by B3LYP-D4 in C-PCM water, in PySCF, 10 runs (44 to 61 atoms): 1,257 to 6,667 s each on 32 vCPUs (AMD EPYC, Intel Xeon).", "def2-TZVPD single points in PySCF, in three functionals in SMD water, 3 runs (44 atoms): 649 to 722 s each on 16 vCPUs (AMD EPYC, Intel Xeon).", "relaxation of the likeliest forms by B3LYP-D4 in C-PCM water, in PySCF (28 atoms): 1,987 s on 16 vCPUs (AMD EPYC).", "def2-TZVPD single points in PySCF, in four functionals in SMD water, and in ωB97M-V also in C-PCM and a vacuum, 4 runs (22 to 25 atoms): 814 to 1,041 s each on 8 vCPUs (AMD EPYC)."]}